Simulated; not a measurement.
{"formula": "Ac3Cu2RuO9", "space_group": "C2/m", "property": "plasma frequency and Fermi velocity", "method": {"name": "r²SCAN+U (U = 3 eV on Cu)", "program": "The DFT code and BoltzTraP2 26.3.1", "known_error": "In our tests on 28 metals, its plasma frequencies missed the measured ones by 13% in the median and were mostly too high, most of all in the magnets Fe and FeSn, at 1.7 and 2.6 times the measured."}, "notes": ["BoltzTraP2 interpolated the bands from 418 irreducible k-points. The sums over the Fermi surface are at 300 K, without spin–orbit coupling. The plasma frequency is Drude's, unscreened. All electrons are taken to have one mean free path λ, which isn't calculated. Correlations that make electrons heavier are left out.", "These figures depend on the U, and this method can leave a real Mott insulator metallic.", "These are the figures of the magnetic order that is given, and can change much with that order.", "The remaining notes are on the crystal's structure and ground state.", "The ground state's band edges weren't searched for again with spin–orbit coupling, so its gap with that may be too wide. The ground state's two gaps alone don't show whether spin–orbit coupling has inverted the bands.", "The magnetic orders were compared without spin–orbit coupling, which is strong on Ru, and can change which is lowest.", "r²SCAN+U can choose the wrong magnetic order, or give one to a crystal that really has none.", "With a U, an order of the d orbitals can distort a crystal far more than it really does."], "caution": "Some of these results are doubtful; see the notes after them.", "structure": {"cell": {"a": 9.641, "b": 5.74, "c": 6.977, "beta": 92.98}, "sites": [["Cu", "4i", 0.3373, 0, 0.8306], ["Ac", "2a", 0, 0, 0], ["Ac", "4i", 0.3324, 0, 0.3033], ["Ru", "2c", 0, 0, 0.5], ["O", "2b", 0, 0.5, 0], ["O", "4e", 0.25, 0.25, 0], ["O", "4i", 0.1873, 0, 0.6254], ["O", "8j", 0.0568, 0.2367, 0.3223]], "relaxed_in": "r²SCAN+U (U = 3 eV on Cu)", "starting_structure": "a calculated one from the Alexandria database"}, "values": {"plasma_frequency_eV": 0.27, "rms_fermi_velocity_1e5_m_per_s": 1.14, "resistivity_times_mean_free_path_1e-16_ohm_m2": 929, "lowest_plasma_frequency_eV": 0.11, "highest_plasma_frequency_eV": 0.37, "resistivity_times_mean_free_path_along_best_axis_1e-16_ohm_m2": 548, "resistivity_times_mean_free_path_along_worst_axis_1e-16_ohm_m2": null}, "ground_state": {"method": "r²SCAN+U", "program": "dft", "energy_above_hull_meV_per_atom": 14, "magnetic_order": "antiferromagnetic", "kind_of_order_is_decided_in_this_method": false}, "notes_on_the_results": {"notes": ["The plasma frequency is 0.37 eV along b, 0.27 at 15° from [10−1] and 0.11 at 4° from [101], with a root mean square of 0.27. On their own k-mesh, these sums have 0.028 states per eV and atom at the Fermi level.", "The resistivity times λ is 548 × 10⁻¹⁶ Ω m² along b, 944 at 7° from [10−1] and 2900 at 11° from [101], with a harmonic mean of 929. A product of over 999 isn't given as a value, since it is only rough, and the k-mesh's noise can make it far too low.", "A plasma frequency under 0.2 eV may be mostly the k-mesh's noise.", "In this method it has few carriers, whose number rests on a slight overlap of the bands, so these figures are only rough.", "The remaining notes are on the crystal's structure and ground state.", "The crystal's relaxation began in space group P-3m1 with 15 atoms in the primitive cell, and didn't keep that symmetry.", "Against the structure on which the magnetic orders were first compared, the lowest one's relaxation strains the crystal by up to 3.2% and shifts atoms by up to 0.36 Å.", "The magnetic order is in doubt, since the runs that ranked the orders may have filled the orbitals differently.", "The crystal comes out as a metal with its U, which suits insulators: a U favours moments, and an order of charges or orbitals that would open a gap can be missed."]}, "run_times": {"this_property": ["r²SCAN+U single point with band energies, 6 runs (30 atoms, 432 k-points, spin-polarised): from 11 min (bands at 59 k-points) to 20 min (bands at 320 k-points) on 16 vCPUs (Intel Xeon), summing to 92 min.", "BoltzTraP2, band interpolation and Boltzmann transport, 3 runs (30 atoms, 10 bands): from 5 s (59 irreducible k-points) to 5 s (418 irreducible k-points) on 4 vCPUs (Intel Xeon), summing to 15 s.", "Together these used 24 vCPU-hours."]}}